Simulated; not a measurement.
{"formula": "Ba6SnNb4O18", "space_group": "R-3m", "property": "point defect", "of": {"defect": "W on Nb's site", "site": ["Nb", "6c", 0, 0, 0.4492]}, "method": {"name": "HSE06 supercell at one k-point, with the atoms held where r²SCAN left them after a search in PBEsol, and corrected for its size", "program": "VASP 6.6.1, with our DFT code for the band gap and the permittivities, and pydefect 0.10.1 for the correction"}, "notes": ["Charges from +1 to −1 were calculated, in a supercell of 87 atoms whose images lie 10.1 Å apart. There, at one mean-value k-point, away from Γ, VASP relaxed eleven defect structures with PBEsol, and then, with r²SCAN, the best at each charge that the defect held. A relaxation stops, often at its first step in the second functional, once it is predicted to gain under 4 meV more in the first or 8 meV in the second, and that gain is counted. One that runs out of steps may have up to 50 meV left. The size correction (after Kumagai and Oba) uses a static permittivity of 20 to 37 by axis. Of two sites it is on the one that is lowest at a charge of +1, by 0.47 eV in PBEsol. Its other charges were started only there, and on another site its levels may differ.", "Each charge's spin was chosen at a k-point that splits degenerate levels, and in PBEsol unless another came close there, so a higher one may be the true one. Only the nearest neighbours are listed, so longer bonds may be left out.", "In such a compound of Nb, HSE06's gap may be too wide as well as too narrow, and the levels' depths err with it.", "Spin–orbit coupling is left out, though it is strong in the 5d shell of W, so any level or spin that involves that shell is less sure.", "The remaining notes are on the crystal's structure and ground state.", "In a wide-gap oxide of Ti, V, Nb, Ta, Mo or W, the gap in r²SCAN is typically 0 to 15% below the measured edge of absorption, by our tests."], "caution": "Some of these results are doubtful; see the notes after them.", "values": {"host_band_gap_eV": 4.76, "stable_charges": [1, 0], "further_charges_may_be_stable": true, "transition_levels": [{"charges": "+1/0", "above_valence_band_eV": 3.98, "below_conduction_band_eV": 0.79}]}, "structure": {"cell": {"a": 5.816, "c": 42.607}, "sites": [["Ba", "6c", 0, 0, 0.086], ["Ba", "6c", 0, 0, 0.1864], ["Ba", "6c", 0, 0, 0.3614], ["Sn", "3a", 0, 0, 0], ["Nb", "6c", 0, 0, 0.2762], ["Nb", "6c", 0, 0, 0.4492], ["O", "18h", 0.1635, 0.8365, 0.6944], ["O", "18h", 0.1636, 0.8364, 0.2521], ["O", "18h", 0.1634, 0.8366, 0.5313]], "relaxed_in": "r²SCAN", "starting_structure": "a calculated one from the Materials Cloud three-dimensional crystals database, as copied in the data set Massive Atomic Diversity"}, "ground_state": {"method": "r²SCAN", "program": "our DFT code", "energy_above_hull_meV_per_atom": 0, "magnetic_order": "none"}, "notes_on_the_results": {"notes": ["VASP then ran HSE06 on four of the defect's structures and on the perfect cell, with the atoms held. Those are the states that were stable in r²SCAN or might become so, with any other spin that lay lowest in PBEsol but that neither of the two could hold, and the hybrid hasn't tested any other charge. The valence-band top is the perfect cell's highest level, moved by r²SCAN's step from its k-point to the true top, and the gap of 4.8 eV is HSE06's by our DFT code. These values leave out spin–orbit coupling, which narrows the ground state's gap by 0.02 eV.", "A charge of −1 isn't counted, since its last carriers may belong to the host, and stay near the defect only in so small a cell. But it may be a real state of the defect.", "As the Fermi level rises through the gap, the defect's charge seems to go from +1 to 0, then −1. (+1/0) lies 3.98 eV above the valence-band top and 0.79 eV below the conduction-band bottom. (0/−1) isn't settled, and came out 4.73 eV above the valence-band top and 0.03 eV below the conduction-band bottom.", "Counting from the valence-band top, the study from r²SCAN's energies, in the same gap, has (+1/0) at 3.93 eV. That study's energy at a charge of 0 isn't plain r²SCAN's, whose self-interaction tends to spread a carrier. The trapped electron's energy is taken from its orbital, as calculated in the same structure without that carrier.", "At a charge of +1, it has 6 O at 1.80 to 2.15 Å, where Nb had 6 O at 1.84 to 2.26 Å. At a charge of 0, with one unpaired electron and 79% of the atoms' spin on one Nb, it has 6 O at 1.80 to 2.17 Å, where Nb had 5 O at 1.84 to 2.26 Å. At a charge of −1, it has 6 O at 1.81 to 2.15 Å, where Nb had 6 O at 1.84 to 2.26 Å.", "With self-interaction taken out, the study in r²SCAN traps an electron 0.84 eV from the conduction-band bottom, at a charge of 0. Methods can differ by half an eV or more on such a carrier, even on one structure.", "Where W has a partly filled d or f shell, its levels are less sure, since its structures and spins come from semilocal functionals, and a hybrid too can misplace such a shell. At a charge of −1 the extra electrons spread widely from each of the search's usual starting structures that settled in PBEsol, whose conduction band lies too low. A DX centre isn't ruled out."], "on_the_method": {"known_error": "Twenty donors' levels were 0.13 eV from measured ones on average, but the eight deeper than 0.1 eV were 0.3 off and the worst 1.2."}}, "run_times": {"this_property": ["Our DFT code, r²SCAN single point (29 atoms, 32 k-points): 14 s on 4 vCPUs (AMD EPYC).", "Our DFT code, HSE06 single point with band energies (29 atoms, 16 k-points, bands at 5 k-points): 3.0 min on 16 vCPUs (AMD EPYC).", "Our DFT code, r²SCAN single point with band energies (29 atoms, 50 k-points, bands at 4 k-points): 18 s on 4 vCPUs (AMD EPYC).", "Our DFT code, r²SCAN DFPT Γ-point phonons, permittivity and Born charges with their ground state (29 atoms, 32 k-points, further k-points of its own for the field's response): 1.8 min on 16 vCPUs (AMD EPYC).", "pydefect, finite-size charge corrections, 21 runs: 2 to 4 s each on 4 vCPUs (AMD EPYC), summing to 67 s.", "Its runs, timed or not, include those on the perfect crystal, and the semilocal search for the defect's structures."]}}